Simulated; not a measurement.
{"formula": "K3Eu(BO3)2", "space_group": "Pnnm", "property": "relaxed structure and formation energy", "method": {"name": "r²SCAN", "program": "dft", "known_error": "On oxides and halides in our tests, it missed measured formation enthalpies by 0.07 eV per atom and volumes by 1% on average. Its competing phases and elements may have used any of our builds. Put on one zero, their energies agreed within 0.13 meV per atom in nine of ten, but about one magnetic run in fifty ended in another state."}, "notes": ["A learned potential took the relaxation's first steps, and DFT finished it. No distortion of lower symmetry was looked for, except any that an order of spins or orbitals brings, so the crystal may be unstable against one.", "The hull is built from a list of measured and predicted phases of these elements, in the same method. Most of those were relaxed by a learned potential and then loosely by DFT, which in a few left the potential's cell as it was.", "A label such as K1 counts that element's sites, in the structure's order.", "Our list of phases has no other structure of this formula, so none was compared.", "r²SCAN puts Eu's filled 4f levels too high, which narrows the gap of a compound of divalent Eu or closes it, and its volume can be 5% too small. It also binds trivalent Eu too weakly, by about 0.6 eV for each Eu atom beyond its usual error, in our test against measurement.", "Beside the open 4f shell of trivalent Ce, Eu or Yb, the gap in r²SCAN usually opens at the 4f levels, and was 4 to 8 times too narrow in our tests on five oxides.", "r²SCAN can choose the wrong magnetic order, or give one to a crystal that really has none."], "caution": "Some of these results are doubtful; see the notes after them.", "values": {"formation_energy_eV_per_atom": -2.537, "energy_above_hull_meV_per_atom": 0, "cohesive_energy_eV_per_atom": 5.38, "band_gap_eV": 0.35, "gap_is_direct": true, "least_direct_gap_eV": 0.35, "density_g_per_cm3": 3.53, "volume_Å3_per_atom": 15.18, "magnetic_order": "ferromagnetic", "kind_of_order_is_decided_in_this_method": true, "net_moment_μB_per_formula_unit": 6.0, "dimensions_of_bonding": 3, "is_polar": false, "nearest_neighbours_Å": {"B–O": 1.38, "Eu–O": 2.31, "K–O": 2.74}, "neighbours": {"K1": "6 O (4 at 2.74 and 2 at 2.77 Å)", "K2": "9 O (6 at 2.78 to 2.82 and 3 at 3.28 to 3.47 Å) [1 more O at 3.85 Å]", "Eu": "6 O (2 at 2.31 and 4 at 2.32 Å) [EuO₆ octahedron]", "B": "3 O at 1.38 Å", "O1": "1 B at 1.38 Å, 1 Eu at 2.31 Å and 4 K (1 at 2.77, 2 at 2.82 and 1 at 3.47 Å)", "O2": "1 B at 1.38 Å, 1 Eu at 2.32 Å and 4 K (3 at 2.74 to 2.79 and 1 at 3.28 Å)"}, "shortest_distances_of_other_pairs_Å": {"K–B": 3.17, "K–Eu": 3.43, "K–K": 3.52}, "lowest_mixture_of_other_formulas": [{"formula": "K4B2O5", "space_group": "C2/c", "share_of_atoms": 0.458, "formation_energy_eV_per_atom": -2.24, "structure_is_by_analogy": true}, {"formula": "KBO2", "space_group": "R-3c", "share_of_atoms": 0.333, "formation_energy_eV_per_atom": -2.467, "structure_is_from": "the Materials Project"}, {"formula": "Eu2O3", "space_group": "Ia-3", "share_of_atoms": 0.208, "formation_energy_eV_per_atom": -3.137}], "energy_above_that_mixture_meV_per_atom": -35}, "structure": {"cell": {"a": 6.854, "b": 9.497, "c": 5.596}, "sites": [["K", "2a", 0, 0, 0], ["K", "4g", 0.2298, 0.3317, 0], ["Eu", "2d", 0, 0.5, 0.5], ["B", "4g", 0.2375, 0.6656, 0], ["O", "4g", 0.2996, 0.804, 0], ["O", "8h", 0.2052, 0.5967, 0.2142]], "relaxed_in": "r²SCAN", "before_relaxation": {"source": "a guess, made by putting other elements into another crystal's structure, and relaxing or resizing it with learned potentials", "space_group": "Pnnm", "cell": {"a": 6.892, "b": 9.504, "c": 5.592}, "sites": [["K", "2a", 0, 0, 0], ["K", "4g", 0.2239, 0.3327, 0], ["Eu", "2d", 0, 0.5, 0.5], ["B", "4g", 0.2368, 0.6671, 0], ["O", "4g", 0.2995, 0.8053, 0], ["O", "8h", 0.2039, 0.598, 0.2141]]}}, "notes_on_the_results": {"notes": ["Through its 6 O, Eu shares corners with 6 B. Through its 3 O, B shares corners with 3 Eu. That count leaves out K.", "The formation energy is relative to bcc K, distorted bcc Eu (antiferromagnetic in r²SCAN), α-rhombohedral B and O₂ molecules.", "The relaxed crystal is itself among the listed phases, one built by analogy with a form of K₃TbB₂O₆.", "Its Eu has a moment of about 6 μB, which marks it as trivalent, or nearly so. The real trivalent ion has no moment in its ground state, since its orbital moment, which is left out here, cancels its spin. r²SCAN also puts its one empty majority-spin 4f level at or just above the Fermi level, which closes any real gap or makes it far too narrow.", "The band gap is direct, at Γ. Both edges of the gap belong to the majority spin."]}, "run_times": {"relaxation_and_ground_state": ["The learned potential PET-OMat, first guess at the structure, which DFT may not use (24 atoms): 9 s on 4 vCPUs (Intel Xeon).", "r²SCAN single point (24 atoms, 24 k-points, spin-polarised): 45 s on 4 vCPUs (Intel Xeon).", "r²SCAN single point, 13 runs (spin-polarised): from 22 s (24 atoms, 72 k-points, light settings) to 2.0 min (48 atoms, 72 k-points) on 16 vCPUs (Intel Xeon), summing to 10 min.", "r²SCAN relaxation (24 atoms, 48 k-points, spin-polarised, 6 steps): 29 s on 16 vCPUs (Intel Xeon).", "r²SCAN single point with band energies, 2 runs (24 atoms, 144 k-points, spin-polarised): 46 s (bands at 16 k-points) and 1.9 min (bands at 89 k-points) on 16 vCPUs (Intel Xeon).", "Together these used 3.6 vCPU-hours."]}}